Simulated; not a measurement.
{"formula": "InS", "space_group": "P6_3/mmc", "property": "effective masses", "method": {"name": "r²SCAN+rVV10 without spin–orbit coupling or phonons, as the bare bands' conductivity masses, averaged over each edge's carriers at 300 K", "program": "The DFT code and BoltzTraP2 26.3.1", "known_error": "In our tests against HSE06 with spin–orbit coupling, r²SCAN's mean masses were 8% off for the electrons of 12 semiconductors and 13% off for the holes of nine, which were mostly too light."}, "notes": ["A carrier's mass is the harmonic mean over directions.", "The distance to the next band is the least at one k-point, among the states within 0.1 eV of the edge.", "The remaining notes are on the crystal's structure and ground state.", "The gap in r²SCAN+rVV10 is typically 20 to 30% too narrow, by our tests."], "structure": {"cell": {"a": 3.869, "c": 16.309}, "sites": [["In", "4f", "1/3", "2/3", 0.1645], ["S", "4f", "1/3", "2/3", 0.5928]], "relaxed_in": "r²SCAN+rVV10", "starting_structure": "a guess, made by putting other elements into another crystal's structure, and relaxing or resizing it with learned potentials"}, "values": {"electron_mass_mₑ": 0.19, "electron_masses_by_direction_mₑ": {"in the ab plane": 0.21, "along c": 0.16}, "electron_density_of_states_mass_mₑ": 0.18, "effective_density_of_conduction_states_at_300_K_per_cm3": 2e+18, "conduction_bottom_at": "Γ", "distance_to_the_next_conduction_band_eV": 0.78, "hole_mass_mₑ": 0.43, "hole_masses_by_direction_mₑ": {"in the ab plane": 2.1, "along c": 0.17}, "hole_density_of_states_mass_mₑ": 0.9, "effective_density_of_valence_states_at_300_K_per_cm3": 2.1e+19, "valence_top_at": "Γ", "distance_to_the_next_valence_band_eV": 0.95}, "measured": ["Measured on InS (orthorhombic, Pnnm): electron mass 0.4 m_e."], "ground_state": {"method": "r²SCAN+rVV10", "program": "dft", "energy_above_hull_meV_per_atom": 13, "magnetic_order": "none"}, "notes_on_the_results": {"notes": ["The remaining notes are on the crystal's structure and ground state.", "The crystal lies 13 meV per atom above another structure of this formula, a measured one (COD 1540925) in space group Pnnm."]}, "run_times": {"this_property": ["r²SCAN+rVV10 single point with band energies, 3 runs (8 atoms, 72 k-points): from 8 s (bands at 32 k-points) to 16 s (bands at 76 k-points) on 4 vCPUs (AMD EPYC), summing to 39 s.", "r²SCAN+rVV10 single point with band energies, 3 runs (8 atoms, 72 k-points): from 7 s (bands at 126 k-points) to 9 s (bands at 320 k-points) on 16 vCPUs (AMD EPYC), summing to 24 s.", "BoltzTraP2, band interpolation and Boltzmann transport (8 atoms, 2 bands, 282 irreducible k-points): 17 s on 4 vCPUs (AMD EPYC).", "Together these used 10 vCPU-minutes."]}}